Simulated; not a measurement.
{"film": "amorphous In–Ga oxide (In:Ga = 2:1)", "defect": "one H in an oxygen vacancy", "method": "Plane-wave PAW DFT in VASP 6.6.1, with the potentials In_d, Ga_d_GW, Zn, O and H, at 450 eV, in a periodic amorphous cell of about 72 metal atoms, made self-consistent at the one k-point (¼, ¼, ¼). Each run begins with a rough one in PBEsol, which in a charged cell gives a BRMIX warning, as it starts from neutral atoms. Every run is a single point at a structure that r²SCAN relaxed in our DFT code, in a cell that a learned potential had quenched. A defect's structure is a minimum from a search about one site. It needn't be the lowest there, nor its charge the stable one. The cell has one defect for about 100 O, and a uniform background cancels any charge. Its O are matched to the perfect film's by the least movement, which also names any vacant site, and a distance from the defect is from the nearest of that site and its H. r²SCAN and LAK are meta-GGAs, and HSE06 is a screened hybrid. A shift is a core electron's binding energy, as XPS sees it, less its element's mean in the perfect cell. An initial-state shift has no hole, and is that of the depth of r²SCAN's 1s level, for the metals too. A shift with the hole comes from the cost in total energy of taking an electron from one atom's O 1s, In 3d, Ga 2p or Zn 2p shell and out of the cell, while the valence electrons relax, without spin, and the atoms and the other core electrons are held. That cost less the 1s level's depth is set against its mean over eight O, or two atoms of that metal, drawn at random from the perfect cell, and the difference is added to the initial-state shift. A defect's cell is aligned with the perfect one on the levels of the half of the atoms that lie furthest from the defect. The atoms described are any hydroxyl's O, the nearest metal to any H on metal and, where electrons are trapped, the nearby metal or pair of metals whose spheres gain most s electrons in r²SCAN. Beside an H, those must also match the metals that hold the electrons in our DFT code. If that leaves no O or no metal, the most changed one is added, which is that within 4 Å whose 1s level the defect moves most, up or down. In, Ga and Zn count as bonded to O within 2.65, 2.35 and 2.5 Å, and to H within 2.45, 2.2 and 2.25, and H to O within 1.3.", "film's_making": "The film is modelled by 8 cubic, periodic and stoichiometric cells of 180 atoms, with no surface and no hydrogen of their own. A learned potential cooled each from a melt, at 10 K/ps from 1,900 to 700 K, at no pressure. r²SCAN relaxed the cells to zero pressure, though a cube keeps a shear stress of about 1 GPa, and aged them: it put a vacancy (neutral, and +2) or a proton at each O, or a hydride beside each metal atom, relaxed, undid that and relaxed again, and kept any form that was over 0.04 eV lower with no O–O or metal–metal bond. A wider search can still find lower ones. A sputtered or ALD film isn't made so, and its structure may differ.", "known_errors": "An initial-state shift can have the wrong sign beside a defect: in our first 450 or so defects, r²SCAN's hole added 0.4 to 1.0 eV at a hydroxyl, and took 0.3 to 1.0 eV from a metal with trapped electrons, 0.2 ± 0.1 from a hydride's metal and 0.1 ± 0.2 from an O beside a vacancy. Beside a charged defect that was alone, with no free carriers, the shifts would be roughly 0.2 eV higher for each positive charge and lower for each negative one, which can be 100% of them, and that isn't added. The few drawn atoms leave the zero of the shifts with a hole unsure by about 0.04 eV, or 8% of a shift of 0.5 eV. In five defects' cells, a cutoff of 600 eV or four k-points moved r²SCAN's shifts by at most 0.01 eV, or 2% of their mean size. Between gases, such shifts were within about 5% of those of PySCF with all electrons, though each metal had only two or three gases. No larger cell was tried, and no second code has repeated a film.", "lab_check": "Against hydroxyls' measured O 1s shifts in eight crystalline hydroxides and oxyhydroxides, r²SCAN's were 14% (0.16 eV) off on average, mostly too small, which passes our bar of 25%. LAK's and HSE06's were 12% off. In amorphous InGaZnO₄, ZnGa₂O₄ and ZnAl₂O₄, seven separations of O 1s from a metal's line, less the same in that metal's own oxide, were 92% (0.23 eV) off in r²SCAN, which misses that bar, though the sources themselves scatter by 0.1 to 0.3 eV. The shifts of metal–metal bonds in GaSe and InSe had the right sign and were 33% too small, but are too few for a test. No shift at a vacancy or a hydride was checked.", "series": "XPS shifts: single H atoms in oxygen vacancies in amorphous In–Ga oxide (In:Ga = 2:1)", "cell": {"name": "cell 3, site 81", "atoms_with_no_defect": "In48 Ga24 O108", "side_Å": 13.19, "film's_density_g/cm³": 6.44}, "charge": "−1", "hydrogen_is": "H on metal", "metals_about_the_vacant_site_in_the_perfect_film": "In2Ga2", "atoms_within_4_Å_of_the_defect_or_described_below,_by_their_numbers_in_this_cell,_xyz_in_Å": "the vacant site: 0.73 0.94 -0.05; H 179: 0.00 0.00 0.00; Ga 58: -1.37 0.76 -0.11; In 7: 2.02 2.15 -0.82; Ga 54: 1.78 1.19 1.56; In 19: 1.38 -1.12 -1.44; O 131: 2.13 -1.41 0.44; O 95: -2.67 -0.49 0.23; O 86: -1.58 1.20 -1.89; O 151: 0.83 -0.10 2.66; O 119: 3.04 0.33 -1.56; O 178: -1.65 2.08 1.23; Ga 67: 1.18 -1.85 1.93; O 137: -0.40 -2.01 -2.10; O 88: 0.87 2.93 -2.34; O 102: 1.42 2.82 2.38; O 113: -0.35 -2.76 1.69; O 72: 0.79 0.14 -3.22; O 87: 3.54 0.71 1.83; Ga 69: -0.43 3.19 2.30; In 25: -2.35 -1.96 1.67; Ga 64: -0.23 1.95 -3.45; Ga 70: -0.94 -0.88 -3.48; O 129: -0.18 4.40 0.92; In 3: 4.20 -0.70 0.38; O 170: 2.87 4.07 -1.09", "about_this_form": ["Its H is bonded as at charge +1, and metals nearby trap the two further electrons. Except in Ga-rich films with no In, such forms nearly always lie over their site's form at +1 in HSE06, even with the Fermi level at the conduction edge."], "atoms": [{"line": "O 1s of atom 87", "is": "the most changed O within 4 Å", "neighbours_(and_how_many_O_each_metal_has)": "Ga at 1.84 Å (3 O), In at 2.09 Å (5 O), In at 2.13 Å (6 O)", "from_the_defect_Å": 3.39, "in_the_perfect_film": "Ga at 1.84 Å (4 O), In at 2.14 Å (6 O), In at 2.15 Å (5 O)", "moved_from_there_Å": 0.49, "initial-state_shift_in_r²SCAN_eV": -0.12, "of_which_the_change_from_the_perfect_film_eV": -0.56, "shift_with_the_hole_eV": {"r²SCAN": -0.03, "LAK": -0.03, "HSE06": -0.05}}, {"line": "Ga 2p of atom 58", "is": "the nearest metal to an H on metal", "neighbours": "O at 1.83, 1.85 and 1.90 Å; H at 1.57 Å; nearest metal Ga at 3.04 Å", "from_the_defect_Å": 1.57, "in_the_perfect_film": "O at 1.84, 1.86, 1.87 and 1.87 Å; nearest metal Ga at 3.11 Å", "moved_from_there_Å": 0.36, "initial-state_shift_in_r²SCAN_eV": 0.27, "of_which_the_change_from_the_perfect_film_eV": -0.23, "shift_with_the_hole_eV": {"r²SCAN": 0.17, "LAK": 0.13, "HSE06": 0.18}}, {"line": "In 3d of atom 7", "is": "a metal with a share of the trapped electrons", "neighbours": "O at 2.07, 2.12 and 2.21 Å; nearest metal Ga at 2.58 Å", "from_the_defect_Å": 1.93, "in_the_perfect_film": "O at 2.05, 2.06, 2.11, 2.26 and 2.41 Å; nearest metal Ga at 2.97 Å", "moved_from_there_Å": 0.61, "s_electrons_gained_in_r²SCAN": 0.17, "initial-state_shift_in_r²SCAN_eV": 0.13, "of_which_the_change_from_the_perfect_film_eV": -0.38, "shift_with_the_hole_eV": {"r²SCAN": -0.36, "LAK": -0.38, "HSE06": -0.37}}, {"line": "Ga 2p of atom 54", "is": "a metal with a share of the trapped electrons", "neighbours": "O at 1.84, 1.86 and 1.94 Å; nearest metal In at 2.58 Å", "from_the_defect_Å": 1.94, "in_the_perfect_film": "O at 1.84, 1.85, 1.85 and 1.89 Å; nearest metal Ga at 3.03 Å", "moved_from_there_Å": 0.31, "s_electrons_gained_in_r²SCAN": 0.08, "initial-state_shift_in_r²SCAN_eV": 0.12, "of_which_the_change_from_the_perfect_film_eV": -0.16, "shift_with_the_hole_eV": {"r²SCAN": -0.3, "LAK": -0.39, "HSE06": -0.31}}], "other_atoms_within_4_Å": {"columns": "the atom (and its neighbours), its distance from the defect in Å, its initial-state shift in r²SCAN, and the change in that from the perfect film, in eV", "rows": ["In 19 (5 O and 1 H, was 6 O) 2.28 0.19 -0.07", "O 131 (In2Ga) 2.60 0.02 0.01", "O 95 (In2Ga) 2.72 -0.09 -0.37", "O 86 (Ga3) 2.74 0.27 -0.15", "O 151 (InGa3, was Ga3) 2.79 0.54 -0.03", "O 119 (In4) 2.82 0.00 -0.34", "O 178 (Ga3) 2.92 0.79 -0.11", "Ga 67 (4 O) 2.92 -0.22 -0.13", "O 137 (In2Ga) 2.93 0.22 -0.15", "O 88 (In2Ga) 3.04 -0.37 -0.12", "O 102 (InGa2) 3.15 0.02 -0.31", "O 113 (In2Ga) 3.26 -0.07 -0.34", "O 72 (In3Ga2) 3.26 0.02 -0.10", "Ga 69 (5 O) 3.46 -0.16 -0.08", "In 25 (6 O) 3.48 -0.09 -0.13", "Ga 64 (6 O) 3.67 -0.31 0.00", "Ga 70 (5 O) 3.71 0.30 -0.07", "O 129 (In2Ga) 3.72 -0.60 0.11", "In 3 (6 O) 3.86 -0.29 -0.06", "O 170 (In2Ga, was In3Ga) 3.93 -0.27 -0.42"]}, "initial-state_shifts_in_r²SCAN_of_the_cell's_107_O": {"mean_change_from_the_perfect_film_of_the_14_within_4_Å_eV": -0.21, "greatest_eV": {"here": 0.98, "at_the_same_sites_in_the_perfect_film": 1.18}, "number_over_+0.8_eV": {"here": 2, "at_the_same_sites_in_the_perfect_film": 3}}, "rough_addition_to_the_shifts_beside_the_defect_if_it_were_alone,_with_no_background_or_free_carriers,_as_a_point_charge_in_the_film's_calculated_static_permittivity_eV": -0.17, "mean_seconds_for_one_hole_on_16_vCPUs,_with_the_last_two_starting_from_r²SCAN's_orbitals": {"the start in PBEsol": 258, "r²SCAN": 385, "LAK": 536, "HSE06": 2386}, "run_times": ["r²SCAN ground state, with core levels and field gradients, in VASP, 2 runs (180 atoms): 709 to 1,109 s each on 16 vCPUs (AMD EPYC).", "single points with a core hole in r²SCAN, then LAK, then HSE06, in VASP, 4 runs (180 atoms): 2,588 to 4,211 s each on 16 vCPUs (AMD EPYC).", "LAK ground state, with core levels and field gradients, in VASP (180 atoms): 752 s on 16 vCPUs (AMD EPYC).", "HSE06 ground state, with core levels and field gradients, in VASP (180 atoms): 2,104 s on 16 vCPUs (AMD EPYC)."]}